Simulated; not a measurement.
{"formula": "Rb2Tl2CdF6", "space_group": "C2/m", "property": "effective masses", "method": {"name": "r²SCAN without spin–orbit coupling or phonons, as the bare bands' conductivity masses, averaged over each edge's carriers at 300 K", "program": "The DFT code and BoltzTraP2 26.3.1", "known_error": "In our tests against HSE06 with spin–orbit coupling, r²SCAN's mean masses were 8% off for the electrons of 12 semiconductors and 13% off for the holes of nine, which were mostly too light."}, "notes": ["A carrier's mass is the harmonic mean over directions.", "The distance to the next band is the least at one k-point, among the states within 0.1 eV of the edge.", "Spin–orbit coupling on its heavy atoms can change the masses markedly.", "Coordinates of k are in the reciprocal axes of the conventional cell.", "The remaining notes are on the crystal's structure and ground state.", "Without spin–orbit coupling, the gap in r²SCAN of a halide of Tl or Pb is typically about 10% too narrow.", "With spin–orbit coupling a gap in r²SCAN is usually too narrow, so it needn't be nearer the real one than the gap without."], "structure": {"cell": {"a": 6.883, "b": 11.385, "c": 6.434, "beta": 106.61}, "sites": [["Rb", "4g", 0, 0.3453, 0], ["Tl", "4h", 0, 0.1682, 0.5], ["Cd", "2a", 0, 0, 0], ["F", "4i", 0.1833, 0, 0.7526], ["F", "8j", 0.1894, 0.143, 0.1931]], "relaxed_in": "r²SCAN", "starting_structure": "a calculated one from the Alexandria database"}, "values": {"electron_mass_mₑ": 0.55, "electron_masses_by_direction_mₑ": {"at 13° from the normal to the ab plane": 0.44, "along b": 0.59, "at 13° from a": 0.67}, "electron_density_of_states_mass_mₑ": 0.56, "effective_density_of_conduction_states_at_300_K_per_cm3": 1.1e+19, "conduction_bottom_at": "zone-boundary point k = (0, 0, 0.5)", "distance_to_the_next_conduction_band_eV": 0.54, "hole_mass_mₑ": 2.8, "hole_masses_by_direction_mₑ": {"at 6° from a": 1.8, "along b": 2.3, "at 6° from the normal to the ab plane": 11}, "hole_density_of_states_mass_mₑ": 3.0, "effective_density_of_valence_states_at_300_K_per_cm3": 1.3e+20, "valence_top_at": "zone-boundary point k = (0, 0, 0.5)", "distance_to_the_next_valence_band_eV": 0.28}, "ground_state": {"method": "r²SCAN", "program": "dft", "energy_above_hull_meV_per_atom": 62, "magnetic_order": "none"}, "run_times": {"this_property": ["r²SCAN single point with band energies, 2 runs (11 atoms, 36 k-points): 15 s (bands at 55 k-points) and 18 s (bands at 75 k-points) on 4 vCPUs (Intel Xeon).", "r²SCAN single point with band energies, 4 runs (11 atoms, 36 k-points): from 10 s (bands at 294 k-points) to 23 s (bands at 320 k-points) on 16 vCPUs (Intel Xeon), summing to 64 s.", "BoltzTraP2, band interpolation and Boltzmann transport (11 atoms, 4 bands, 650 irreducible k-points): 26 s on 4 vCPUs (Intel Xeon).", "Together these used 21 vCPU-minutes."]}}